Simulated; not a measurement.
{"material": "amorphous SiO₂/largely crystalline HfO₂ with an oxide layer of 50% Pb and 50% Ti", "family": "dipole layers between amorphous silica and largely crystalline hafnia", "design": {"dopant": "Ti", "codopant": "Pb", "share": 50}, "added_cations_1e14_per_cm2": {"Pb": 3.63, "Ti": 3.63}, "method": "Learned potentials made this structure. NEP89 quenched the two films, and PET-MAD relaxed them, and then, with every mass set to 25 u, melted the middle of the stack at 5000 K, held it at 3200 K for 4.5 ps, cooled it to 1400 K in 9 ps and then to 100 K, and relaxed it. r²SCAN at 500 eV (PAW, Γ point, dipole correction) then relaxed it for up to 12 steps, towards 0.12 eV/Å. Atoms tagged 0 stayed where the potentials put them, and those tagged 2 moved as one body. The undoped stacks' and crystalline oxides' values were calculated beforehand in the DFT code, with the same PAW files. A threshold shift is the vacuum step of a blank, which is the same stack with a layer of HfO₂, less this stack's.", "check_against_measurements": "This method missed its check: for six elements, differences between mean shifts were 0.32 V off, where 0.25 was allowed and predicting no change gives 0.44. That supports a large change's direction, and not its size. The other quantities are unchecked. No measured shift was compared for Pb. Measured with Ti alone, in other stacks: about +0.25 V for 1 nm of its oxide (Maeng et al., Applied Physics Letters 96, 082905, 2010).", "limits": "There is no silicon channel, gate metal or fixed charge, and the layer was put at the interface by hand. The potentials have no explicit long-range electrostatics. PET-MAD's energies favour large dipoles more than r²SCAN's do, so it probably exaggerates differences between layers. The slab's free faces can set its gap. The melt's height is fixed by an assumed volume for each oxide, which the added thickness mostly repeats.", "note": "This is one small glass. Its step scatters from glass to glass by 0.6 to 1.2 V, depending on the layer, so only the mean of many is a prediction. A state's shares are as the DFT code divides it among the atoms, and another division would give other shares.", "zero_of_the_shifts": "The blank only adds HfO₂ to HfO₂, which should shift nothing, yet its vacuum step lies 0.26 ± 0.05 V from that of the stack with no layer, for an unknown cause. So the zero of these shifts is unsure by about that much, and those from the blank were mostly more negative than the measured ones.", "threshold_shift_of_all_cells_V": {"mean": -0.456, "standard_error": 0.061, "cells": 127, "mean_from_the_stack_with_no_layer": -0.196}, "r2SCAN": {"vacuum_step_hafnia_less_silica_eV": -0.849, "slab_gap_eV": 3.525, "highest_filled_state_shares": {"O": 0.81, "Si": 0.0, "Hf": 0.03, "Pb": 0.15, "Ti": 0.01}, "lowest_empty_state_shares": {"O": 0.2, "Si": 0.0, "Hf": 0.05, "Pb": 0.03, "Ti": 0.71}, "threshold_shift_V": -0.427, "largest_force_left_eV_per_angstrom": 0.118, "dopants": {"Pb": {"effective_coordination_number": 3.17, "oxygen_bond_angstrom": 2.334, "share_of_its_oxygens_on_Si": 0.25, "share_of_its_oxygens_on_Hf": 0.67}, "Ti": {"effective_coordination_number": 4.29, "oxygen_bond_angstrom": 1.874, "share_of_its_oxygens_on_Si": 0.32, "share_of_its_oxygens_on_Hf": 0.53}}, "Si_O_Si_bridges": 44, "oxygens_on_one_Si": 8, "O_O_bonds": 0}, "structure_from_the_learned_potentials": {"cell_angstrom": [10.5, 10.5, 29.0], "elements": "O O O O O O Si O Si Si Si O O O O O Si Si Si O O O O O O Si Si Si O O O Si O O O O Si O O O O Si O O O O Si Si O O Si Si O O Si O O O O O Si Si Si Si O O O Si O O O Si O O Hf O O Hf Hf Hf O O O Hf O O O O Hf O O O Hf O O Hf O O O O Hf O Hf O O Hf O O O O O O Hf Hf Hf O Hf Hf O O O Hf Hf O Hf O O O Hf O Hf O O O O O O O O Hf Hf O O Hf O Pb Pb O O Ti O Ti O O O O Ti Ti O O O Pb Pb O", "tags": "01000110010010111010110110011101111010000110111101110000110000011010101022221112112112212212212122211122122221112211111112221112121121212122221111111111111111111111", "positions_angstrom": [[2.609, 7.785, 8.086], [5.911, 6.248, 11.255], [5.663, 5.964, 8.303], [4.306, 8.141, 6.138], [8.296, 1.01, 5.975], [8.404, 6.913, 12.184], [9.196, 0.865, 12.067], [8.242, 5.737, 7.298], [5.286, 4.387, 8.237], [9.068, 3.789, 11.233], [10.488, 8.053, 6.252], [6.395, 3.799, 7.228], [2.568, 3.601, 12.589], [2.153, 3.563, 5.518], [5.329, 3.919, 9.792], [1.303, 9.81, 9.19], [3.922, 3.693, 13.571], [8.825, 5.439, 5.812], [1.287, 8.23, 8.872], [3.838, 4.085, 7.575], [1.502, 4.33, 10.136], [1.595, 6.043, 12.342], [0.274, 1.742, 5.808], [5.149, 3.985, 12.505], [5.639, 9.127, 12.08], [6.728, 1.001, 6.305], [0.624, 3.317, 6.052], [4.432, 8.608, 12.993], [7.825, 6.874, 9.564], [9.894, 0.395, 10.668], [6.477, 1.127, 7.933], [5.938, 0.088, 9.04], [1.361, 3.752, 15.576], [5.512, 0.74, 10.5], [3.587, 5.43, 10.981], [6.797, 8.0, 7.322], [0.632, 3.372, 9.178], [1.538, 8.068, 5.734], [9.853, 0.628, 8.003], [2.889, 5.972, 6.063], [6.051, 10.086, 5.881], [1.692, 7.631, 11.836], [1.192, 1.869, 9.405], [4.785, 4.361, 5.158], [3.118, 8.337, 12.024], [8.743, 2.412, 11.971], [2.222, 4.766, 11.498], [0.27, 0.537, 9.327], [9.567, 6.902, 5.514], [9.627, 3.475, 9.743], [6.551, 10.15, 11.269], [7.508, 6.256, 11.022], [9.976, 4.324, 5.482], [4.895, 9.647, 8.203], [7.15, 6.618, 8.116], [6.222, 2.207, 5.321], [3.923, 9.709, 14.049], [1.248, 7.487, 10.292], [7.487, 4.775, 5.049], [0.604, 3.731, 7.607], [3.409, 4.463, 6.041], [5.507, 8.925, 6.884], [6.265, 3.812, 5.607], [5.087, 4.853, 11.123], [4.946, 7.294, 13.756], [0.049, 7.833, 7.904], [0.469, 8.134, 12.746], [2.859, 7.511, 6.503], [7.723, 4.636, 11.015], [9.984, 9.557, 5.903], [7.774, 0.075, 12.218], [9.77, 0.587, 6.396], [8.777, 3.567, 21.937], [1.784, 8.818, 21.944], [7.027, 10.231, 22.422], [3.527, 1.172, 23.951], [8.932, 2.298, 19.284], [3.39, 0.838, 18.895], [1.718, 3.876, 19.776], [5.279, 2.319, 23.525], [2.876, 3.859, 18.052], [0.282, 1.396, 16.915], [3.532, 8.863, 23.902], [8.916, 8.462, 19.766], [5.35, 3.587, 17.112], [1.78, 6.096, 22.134], [7.03, 6.422, 23.946], [0.042, 4.862, 20.325], [7.028, 4.981, 22.421], [1.779, 3.568, 21.94], [6.93, 3.992, 19.617], [5.282, 3.565, 21.938], [3.528, 10.231, 22.426], [0.128, 7.636, 19.245], [8.778, 8.816, 21.94], [5.498, 1.975, 15.976], [0.03, 6.422, 23.948], [5.277, 0.844, 22.136], [7.029, 1.173, 23.947], [4.82, 2.163, 19.457], [10.224, 0.901, 18.754], [3.192, 7.373, 19.671], [8.778, 2.319, 23.522], [3.53, 3.614, 23.896], [2.063, 9.79, 18.127], [1.781, 7.567, 23.526], [1.779, 0.846, 22.136], [0.028, 1.174, 23.949], [3.531, 6.42, 23.947], [7.063, 2.513, 15.054], [8.391, 5.144, 17.206], [3.452, 4.727, 20.324], [0.029, 10.233, 22.425], [3.529, 4.981, 22.42], [8.954, 4.466, 19.057], [8.879, 9.926, 18.265], [4.879, 4.312, 18.86], [3.456, 9.733, 16.131], [5.471, 6.304, 18.74], [4.788, 9.582, 18.263], [9.906, 6.176, 14.634], [5.28, 7.568, 23.522], [1.779, 2.319, 23.524], [0.028, 8.864, 23.9], [4.917, 8.236, 19.821], [3.516, 9.934, 20.37], [0.03, 10.031, 20.291], [8.779, 0.843, 22.134], [1.718, 8.65, 19.761], [5.277, 8.816, 21.937], [6.753, 9.747, 17.544], [7.055, 0.061, 20.332], [5.28, 6.093, 22.132], [6.807, 1.289, 17.703], [7.026, 8.864, 23.897], [7.516, 8.071, 16.712], [7.029, 3.615, 23.898], [0.34, 3.887, 18.067], [0.026, 3.615, 23.895], [0.029, 4.983, 22.422], [8.78, 7.568, 23.525], [8.78, 6.095, 22.134], [1.759, 10.29, 15.164], [6.864, 1.866, 19.573], [10.02, 4.686, 12.17], [2.288, 0.718, 13.19], [7.645, 4.614, 14.952], [10.222, 0.654, 13.283], [3.782, 4.932, 14.608], [4.539, 6.457, 15.302], [7.07, 9.635, 9.789], [10.044, 6.422, 12.924], [8.361, 6.44, 19.311], [3.361, 1.317, 16.922], [1.635, 1.831, 19.366], [6.058, 6.018, 16.135], [7.131, 6.63, 17.739], [1.636, 2.79, 16.947], [5.506, 10.348, 15.995], [6.888, 8.326, 19.111], [4.11, 2.302, 14.36], [0.652, 5.772, 16.477], [10.072, 10.23, 15.318], [3.519, 7.711, 16.161]]}, "structure_after_r2SCAN": {"cell_angstrom": [10.5, 10.5, 29.0], "elements": "O O O O O O Si O Si Si Si O O O O O Si Si Si O O O O O O Si Si Si O O O Si O O O O Si O O O O Si O O O O Si Si O O Si Si O O Si O O O O O Si Si Si Si O O O Si O O O Si O O Hf O O Hf Hf Hf O O O Hf O O O O Hf O O O Hf O O Hf O O O O Hf O Hf O O Hf O O O O O O Hf Hf Hf O Hf Hf O O O Hf Hf O Hf O O O Hf O Hf O O O O O O O O Hf Hf O O Hf O Pb Pb O O Ti O Ti O O O O Ti Ti O O O Pb Pb O", "tags": "01000110010010111010110110011101111010000110111101110000110000011010101022221112112112212212212122211122122221112211111112221112121121212122221111111111111111111111", "positions_angstrom": [[2.609, 7.785, 8.086], [5.89, 6.135, 11.274], [5.663, 5.964, 8.303], [4.306, 8.141, 6.138], [8.296, 1.01, 5.975], [8.372, 6.777, 12.212], [9.092, 0.784, 12.048], [8.242, 5.737, 7.298], [5.286, 4.387, 8.237], [9.026, 3.681, 11.198], [10.488, 8.053, 6.252], [6.395, 3.799, 7.228], [2.445, 3.423, 12.37], [2.153, 3.563, 5.518], [5.322, 3.873, 9.777], [1.29, 9.78, 9.222], [3.709, 3.493, 13.449], [8.825, 5.439, 5.812], [1.278, 8.206, 8.876], [3.838, 4.085, 7.575], [1.415, 4.379, 10.029], [1.555, 5.951, 12.294], [0.274, 1.742, 5.808], [5.018, 3.887, 12.509], [5.548, 9.035, 12.036], [6.728, 1.001, 6.305], [0.624, 3.317, 6.052], [4.3, 8.473, 12.874], [7.795, 6.842, 9.584], [9.867, 0.366, 10.67], [6.477, 1.127, 7.933], [5.93, 0.087, 9.036], [1.107, 3.132, 15.325], [5.471, 0.7, 10.498], [3.541, 5.352, 10.928], [6.797, 8.0, 7.322], [0.595, 3.321, 9.155], [1.538, 8.068, 5.734], [9.853, 0.628, 8.003], [2.889, 5.972, 6.063], [6.051, 10.086, 5.881], [1.599, 7.535, 11.783], [1.199, 1.837, 9.405], [4.785, 4.361, 5.158], [3.026, 8.255, 11.849], [8.627, 2.326, 11.948], [2.157, 4.696, 11.4], [0.26, 0.513, 9.336], [9.567, 6.902, 5.514], [9.588, 3.322, 9.72], [6.469, 10.072, 11.253], [7.484, 6.166, 11.021], [9.976, 4.324, 5.482], [4.895, 9.647, 8.203], [7.15, 6.618, 8.116], [6.222, 2.207, 5.321], [3.725, 9.521, 13.942], [1.13, 7.404, 10.25], [7.487, 4.775, 5.049], [0.604, 3.731, 7.607], [3.409, 4.463, 6.041], [5.507, 8.925, 6.884], [6.265, 3.812, 5.607], [5.031, 4.77, 11.124], [4.736, 7.102, 13.579], [0.049, 7.833, 7.904], [0.403, 8.011, 12.74], [2.859, 7.511, 6.503], [7.712, 4.555, 10.942], [9.984, 9.557, 5.903], [7.693, -0.033, 12.206], [9.77, 0.587, 6.396], [8.224, 3.048, 21.755], [1.231, 8.299, 21.762], [6.474, 9.712, 22.24], [2.974, 0.653, 23.769], [8.491, 1.867, 19.11], [2.93, 0.402, 18.764], [1.191, 3.429, 19.579], [4.726, 1.8, 23.343], [2.383, 3.43, 17.866], [-0.185, 0.928, 16.749], [2.979, 8.344, 23.72], [8.439, 7.978, 19.583], [4.872, 3.255, 16.968], [1.227, 5.577, 21.952], [6.477, 5.903, 23.764], [-0.485, 4.388, 20.144], [6.476, 4.462, 22.239], [1.226, 3.049, 21.758], [6.44, 3.601, 19.511], [4.729, 3.046, 21.756], [2.975, 9.712, 22.244], [-0.353, 7.186, 19.004], [8.226, 8.297, 21.758], [5.2, 1.67, 15.87], [-0.523, 5.903, 23.767], [4.724, 0.325, 21.955], [6.476, 0.654, 23.765], [4.351, 1.743, 19.294], [9.756, 0.446, 18.588], [2.689, 6.93, 19.424], [8.225, 1.8, 23.34], [2.977, 3.095, 23.714], [1.546, 9.409, 17.997], [1.228, 7.048, 23.344], [1.226, 0.327, 21.954], [-0.525, 0.655, 23.767], [2.978, 5.901, 23.765], [6.766, 2.254, 14.997], [7.83, 4.684, 17.041], [2.912, 4.275, 20.148], [-0.524, 9.714, 22.243], [2.976, 4.462, 22.239], [8.49, 4.034, 18.813], [8.403, 9.488, 18.114], [4.39, 3.887, 18.731], [3.172, 9.393, 15.979], [4.972, 5.88, 18.529], [4.287, 9.191, 18.093], [9.927, 5.977, 14.64], [4.727, 7.049, 23.34], [1.226, 1.8, 23.342], [-0.525, 8.345, 23.718], [4.408, 7.793, 19.625], [3.001, 9.462, 20.199], [-0.493, 9.549, 20.124], [8.226, 0.324, 21.952], [1.215, 8.202, 19.57], [4.724, 8.297, 21.756], [6.321, 9.398, 17.508], [6.485, -0.378, 20.118], [4.727, 5.574, 21.95], [6.381, 0.964, 17.622], [6.474, 8.346, 23.715], [6.971, 7.707, 16.605], [6.476, 3.096, 23.717], [-0.107, 3.505, 17.816], [-0.527, 3.096, 23.714], [-0.524, 4.464, 22.24], [8.227, 7.049, 23.344], [8.227, 5.576, 21.953], [1.492, 9.928, 15.004], [6.411, 1.49, 19.499], [10.014, 4.546, 12.125], [2.04, 0.527, 13.121], [7.468, 4.289, 14.794], [10.056, 0.547, 13.301], [3.37, 4.724, 14.46], [4.272, 6.201, 15.078], [7.04, 9.606, 9.776], [10.01, 6.258, 12.941], [7.885, 6.0, 19.11], [2.932, 0.924, 16.795], [1.149, 1.391, 19.193], [5.733, 5.599, 15.86], [6.643, 6.211, 17.572], [1.229, 2.248, 16.772], [5.177, 10.041, 15.909], [6.392, 7.877, 19.003], [3.886, 2.093, 14.214], [0.926, 5.268, 16.25], [9.824, 9.747, 15.109], [3.22, 7.375, 15.986]]}, "run_times": ["melt and quench of 2 cells with the learned potential PET-MAD, 64 runs (164 atoms): 3,334 to 6,077 s each on 4 vCPUs (AMD EPYC).", "r²SCAN relaxation, 127 runs (164 atoms): 115 to 1,108 s each on 16 vCPUs (AMD EPYC, Intel Xeon).", "HSE06 single point, 4 runs (164 atoms): 477 to 693 s each on 16 vCPUs (AMD EPYC)."]}